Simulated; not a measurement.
{"material": "amorphous Hf₀.₇Ga₀.₃O₁.₈₅ on monolayer MoS₂", "family": "amorphous insulators on monolayer channels", "design": {"channel": "MoS2", "host": "Hf", "guest": "Ga", "share": 0.3, "nitrogen": 0}, "what": "one cell of amorphous Hf₀.₇Ga₀.₃O₁.₈₅", "formula": "Ga12Hf28O74", "method": "Quenched from the melt with the learned potential PET-MAD, which also gave the vibrations, and relaxed with its cell in r²SCAN (our DFT code). The gap with vibrations is from one snapshot, so its difference from the gap at rest is noisy. A gap is at Γ. It passes over one filled level for every 20 anions, and up to as many empty ones that are spread over fewer than ten atoms. The optical permittivity is from r²SCAN in VASP.", "check_against_measurements": {"summary": "This method failed its check, against 20 barriers for holes by photoemission on MoS₂ and WS₂ of one or more layers. A change of insulator was 1.31 eV off (root mean square), where 0.5 was allowed and predicting no change gives 1.28. The values were 1.0 eV off, and the worst, one each of TiO₂ and ZnO, 2.5 eV. Three changes of channel on silica were 0.95 eV off, against 0.57. Six conduction edges by internal photoemission were from 0.4 eV too low to 1.4 eV too high. These figures are from before hydrogen was tethered to the anions in the melt. The channel's gap, which the barrier for electrons subtracts, is unchecked, as are the density, the permittivity and the bonds.", "properties": {}}, "caveats": ["By our own rule, a cell is partly crystallised if its cations' strongest Bragg peak is over half a perfect crystal's. Glassy ones have 0.15 to 0.4 of it, and some lie between.", "The hybrid's gaps of these glasses can miss those of real films by about 2 eV either way. Silica's is 9.9 eV against a measured 8.9 (Afanas'ev and Stesmans, 2000)."], "quench_ps": 13.8, "partly_crystallised": false, "density_g_cm3": 8.077, "optical_permittivity_zz": 3.967, "gap_ev": {"r2scan": 4.23, "hse06": 5.325, "dielectric_dependent_pbe0": 6.093, "dielectric_dependent_pbe0_with_vibrations": 5.817}, "cations": {"Ga": {"anions_around": 4.5, "median_bond_angstrom": 1.881}, "Hf": {"anions_around": 6.643, "median_bond_angstrom": 2.122}}, "largest_force_left_ev_angstrom": 0.012, "structure_from_learned_potential": {"lattice_angstrom": [[11.301, 0.0, 0.0], [0.0, 11.301, 0.0], [0.0, 0.0, 11.301]], "sites_fractional": [["O", 0.4992, 0.6695, 0.6269], ["O", 0.7204, 0.9938, 0.0623], ["O", 0.3344, 0.1554, 0.7007], ["Hf", 0.6797, 0.6064, 0.5754], ["O", 0.0799, 0.8881, 0.987], ["Hf", 0.1933, 0.1243, 0.5872], ["Hf", 0.9659, 0.0413, 0.284], ["O", 0.2613, 0.7226, 0.5989], ["Hf", 0.485, 0.1032, 0.5854], ["O", 0.8704, 0.8318, 0.9114], ["O", 0.3719, 0.502, 0.4633], ["O", 0.4837, 0.3682, 0.2609], ["O", 0.6256, 0.5711, 0.4046], ["O", 0.2742, 0.2779, 0.3173], ["O", 0.7048, 0.3624, 0.3458], ["Hf", 0.7916, 0.523, 0.3212], ["Ga", 0.384, 0.665, 0.5022], ["Hf", 0.9681, 0.551, 0.6318], ["O", 0.9853, 0.7389, 0.5435], ["Hf", 0.198, 0.4282, 0.4279], ["O", 0.0295, 0.0882, 0.8838], ["Ga", 0.9494, 0.7446, 0.383], ["Ga", 0.5595, 0.8211, 0.652], ["Hf", 0.1315, 0.172, 0.0268], ["O", 0.314, 0.8461, 0.8352], ["O", 0.9617, 0.5966, 0.3082], ["O", 0.9183, 0.9201, 0.1488], ["O", 0.1172, 0.3097, 0.1347], ["Hf", 0.3598, 0.2078, 0.8754], ["O", 0.1447, 0.0546, 0.1764], ["O", 0.1014, 0.7751, 0.7732], ["O", 0.4095, 0.6349, 0.894], ["Ga", 0.1177, 0.8053, 0.6061], ["O", 0.8019, 0.1232, 0.8738], ["O", 0.6107, 0.4422, 0.5975], ["O", 0.3336, 0.0852, 0.4788], ["Hf", 0.9245, 0.2359, 0.7823], ["O", 0.9794, 0.3407, 0.9111], ["Ga", 0.9798, 0.3005, 0.2225], ["O", 0.3185, 0.2259, 0.0643], ["O", 0.9539, 0.1397, 0.1109], ["Ga", 0.3237, 0.6416, 0.0419], ["O", 0.4727, 0.951, 0.6774], ["O", 0.6565, 0.1711, 0.2271], ["O", 0.7997, 0.2272, 0.5394], ["Hf", 0.3254, 0.3718, 0.166], ["Hf", 0.5585, 0.065, 0.112], ["Ga", 0.4838, 0.4855, 0.9026], ["Ga", 0.6825, 0.3004, 0.6288], ["O", 0.0354, 0.5129, 0.0411], ["O", 0.2772, 0.4778, 0.0287], ["O", 0.6889, 0.5312, 0.1779], ["Hf", 0.1431, 0.453, 0.9005], ["O", 0.5959, 0.181, 0.7041], ["Hf", 0.2756, 0.094, 0.3078], ["Hf", 0.7375, 0.7019, 0.8747], ["O", 0.1543, 0.9588, 0.6511], ["O", 0.557, 0.2454, 0.4815], ["O", 0.167, 0.293, 0.5411], ["O", 0.112, 0.5356, 0.535], ["O", 0.5637, 0.2272, 0.0428], ["O", 0.1861, 0.652, 0.9367], ["O", 0.6059, 0.8201, 0.8136], ["O", 0.6103, 0.0272, 0.4749], ["Hf", 0.0117, 0.6997, 0.9431], ["Ga", 0.6823, 0.8884, 0.4116], ["O", 0.4542, 0.6704, 0.1467], ["O", 0.7355, 0.3516, 0.9959], ["O", 0.7918, 0.7554, 0.3283], ["O", 0.2754, 0.7781, 0.1212], ["O", 0.6241, 0.5709, 0.9139], ["Hf", 0.1323, 0.8644, 0.1697], ["O", 0.8326, 0.5456, 0.5017], ["Ga", 0.5862, 0.6068, 0.0811], ["O", 0.2622, 0.9088, 0.2967], ["Hf", 0.4686, 0.9148, 0.8805], ["O", 0.0438, 0.7152, 0.1269], ["O", 0.8567, 0.6013, 0.9616], ["Hf", 0.6413, 0.349, 0.1549], ["O", 0.0357, 0.872, 0.331], ["O", 0.2637, 0.0569, 0.9261], ["O", 0.0314, 0.3714, 0.3685], ["O", 0.6847, 0.7422, 0.0545], ["O", 0.4287, 0.0488, 0.2335], ["Hf", 0.8929, 0.0047, 0.9839], ["O", 0.9539, 0.3736, 0.6431], ["O", 0.4795, 0.9059, 0.054], ["Hf", 0.6506, 0.2307, 0.8801], ["O", 0.1956, 0.2791, 0.8811], ["Hf", 0.9797, 0.2581, 0.5006], ["O", 0.7897, 0.6358, 0.7147], ["O", 0.0916, 0.1052, 0.4163], ["O", 0.4329, 0.7624, 0.3887], ["O", 0.866, 0.4057, 0.1781], ["O", 0.0175, 0.1541, 0.6491], ["Hf", 0.159, 0.9437, 0.838], ["Hf", 0.5324, 0.4173, 0.4229], ["Hf", 0.2713, 0.6671, 0.7771], ["Ga", 0.0734, 0.5652, 0.1908], ["O", 0.8044, 0.9964, 0.3576], ["Ga", 0.8766, 0.4419, 0.008], ["O", 0.6041, 0.8893, 0.2604], ["O", 0.486, 0.336, 0.8428], ["O", 0.4996, 0.4495, 0.0649], ["O", 0.7648, 0.3223, 0.7692], ["O", 0.0242, 0.5618, 0.8019], ["O", 0.2584, 0.4957, 0.7707], ["Hf", 0.7522, 0.8472, 0.1698], ["Hf", 0.4166, 0.8375, 0.2325], ["O", 0.2109, 0.5072, 0.2578], ["O", 0.8939, 0.2006, 0.3352], ["Hf", 0.71, 0.1637, 0.3927], ["O", 0.6798, 0.796, 0.5454], ["O", 0.5097, 0.0857, 0.8997]]}, "structure_after_r2scan": {"lattice_angstrom": [[11.274, -0.048, 0.117], [-0.048, 11.361, -0.141], [0.117, -0.141, 11.269]], "sites_fractional": [["O", 0.4933, 0.6707, 0.6289], ["O", 0.7226, 0.9927, 0.0654], ["O", 0.332, 0.1563, 0.6995], ["Hf", 0.6776, 0.6061, 0.5798], ["O", 0.0844, 0.8836, 0.9849], ["Hf", 0.1909, 0.1262, 0.5875], ["Hf", 0.9675, 0.0411, 0.2838], ["O", 0.2615, 0.7228, 0.5955], ["Hf", 0.4826, 0.1015, 0.5851], ["O", 0.8711, 0.832, 0.9125], ["O", 0.3712, 0.5013, 0.4626], ["O", 0.4846, 0.3666, 0.2632], ["O", 0.6234, 0.5703, 0.4102], ["O", 0.2737, 0.2801, 0.3139], ["O", 0.7037, 0.3635, 0.3479], ["Hf", 0.7916, 0.524, 0.3235], ["Ga", 0.3856, 0.6645, 0.4987], ["Hf", 0.9649, 0.5504, 0.6338], ["O", 0.9846, 0.7401, 0.5432], ["Hf", 0.197, 0.4278, 0.4276], ["O", 0.033, 0.084, 0.8841], ["Ga", 0.9499, 0.7467, 0.3838], ["Ga", 0.5571, 0.8215, 0.6558], ["Hf", 0.1334, 0.1715, 0.0271], ["O", 0.3155, 0.8412, 0.8341], ["O", 0.9621, 0.5974, 0.3083], ["O", 0.9221, 0.9206, 0.1464], ["O", 0.116, 0.3116, 0.1331], ["Hf", 0.3615, 0.2069, 0.8744], ["O", 0.1455, 0.0556, 0.1751], ["O", 0.1032, 0.7721, 0.7711], ["O", 0.4099, 0.6294, 0.889], ["Ga", 0.1183, 0.8037, 0.6055], ["O", 0.8023, 0.1249, 0.876], ["O", 0.6086, 0.4423, 0.602], ["O", 0.3322, 0.0871, 0.477], ["Hf", 0.9213, 0.2365, 0.7811], ["O", 0.9789, 0.3421, 0.9074], ["Ga", 0.9765, 0.3, 0.2208], ["O", 0.3194, 0.2273, 0.0624], ["O", 0.9547, 0.1403, 0.1105], ["Ga", 0.3235, 0.6415, 0.0372], ["O", 0.4733, 0.9532, 0.6802], ["O", 0.661, 0.1725, 0.2257], ["O", 0.797, 0.2275, 0.5384], ["Hf", 0.3284, 0.3754, 0.1637], ["Hf", 0.5605, 0.0676, 0.1112], ["Ga", 0.4851, 0.4844, 0.9066], ["Ga", 0.6788, 0.3013, 0.6303], ["O", 0.0345, 0.5133, 0.0401], ["O", 0.2783, 0.4769, 0.0247], ["O", 0.6884, 0.5323, 0.1821], ["Hf", 0.1444, 0.4515, 0.8965], ["O", 0.5928, 0.181, 0.704], ["Hf", 0.2763, 0.0972, 0.3065], ["Hf", 0.7373, 0.7036, 0.8792], ["O", 0.1541, 0.9592, 0.6503], ["O", 0.555, 0.2434, 0.4824], ["O", 0.1666, 0.2934, 0.5401], ["O", 0.1095, 0.5363, 0.535], ["O", 0.565, 0.2287, 0.0459], ["O", 0.1871, 0.6477, 0.9318], ["O", 0.6038, 0.8185, 0.8167], ["O", 0.6099, 0.0256, 0.4755], ["Hf", 0.0136, 0.6986, 0.9428], ["Ga", 0.6811, 0.8855, 0.4139], ["O", 0.4522, 0.6709, 0.1449], ["O", 0.7355, 0.3548, 0.9956], ["O", 0.7923, 0.7561, 0.3294], ["O", 0.278, 0.7803, 0.1147], ["O", 0.6247, 0.5714, 0.9189], ["Hf", 0.134, 0.8654, 0.1658], ["O", 0.8305, 0.5454, 0.5035], ["Ga", 0.5881, 0.606, 0.0862], ["O", 0.2636, 0.9122, 0.292], ["Hf", 0.4659, 0.9167, 0.8826], ["O", 0.0478, 0.714, 0.1274], ["O", 0.856, 0.6034, 0.9634], ["Hf", 0.6438, 0.3492, 0.1581], ["O", 0.0348, 0.8739, 0.3302], ["O", 0.2695, 0.0536, 0.9232], ["O", 0.03, 0.3705, 0.3688], ["O", 0.6853, 0.743, 0.0608], ["O", 0.4319, 0.0557, 0.2349], ["Hf", 0.8924, 0.0058, 0.9834], ["O", 0.952, 0.3743, 0.6422], ["O", 0.4819, 0.9071, 0.0548], ["Hf", 0.6504, 0.2302, 0.8812], ["O", 0.1974, 0.2773, 0.882], ["Hf", 0.9787, 0.2576, 0.4991], ["O", 0.7888, 0.6363, 0.7173], ["O", 0.0903, 0.1064, 0.4155], ["O", 0.4315, 0.7634, 0.3869], ["O", 0.8634, 0.4042, 0.1787], ["O", 0.0145, 0.1547, 0.6472], ["Hf", 0.1619, 0.9405, 0.8362], ["Hf", 0.532, 0.4149, 0.426], ["Hf", 0.2754, 0.6631, 0.7711], ["Ga", 0.0759, 0.5653, 0.1901], ["O", 0.8023, 0.9957, 0.3537], ["Ga", 0.8766, 0.4451, 0.0077], ["O", 0.603, 0.8876, 0.2636], ["O", 0.4875, 0.3349, 0.8459], ["O", 0.4977, 0.4492, 0.0694], ["O", 0.7632, 0.3215, 0.7691], ["O", 0.0229, 0.5606, 0.8023], ["O", 0.2555, 0.4925, 0.762], ["Hf", 0.7547, 0.8502, 0.1736], ["Hf", 0.4177, 0.8365, 0.2312], ["O", 0.2119, 0.5082, 0.2576], ["O", 0.893, 0.1994, 0.3341], ["Hf", 0.7085, 0.1621, 0.3918], ["O", 0.6778, 0.7952, 0.5475], ["O", 0.513, 0.0861, 0.9023]]}, "run_times": ["r²SCAN and HSE06 on the channel in our DFT code, 2 runs (3 to 12 atoms): 8 to 30 s each on 16 vCPUs (AMD EPYC, Intel Xeon).", "melt, quench and vibrations of the glass with PET-MAD, 6 runs (114 atoms): 1,248 to 3,515 s each on 4 vCPUs (AMD EPYC, Intel Xeon).", "r²SCAN relaxation of the glass in our DFT code, 6 runs (114 atoms): 141 to 385 s each on 16 vCPUs (AMD EPYC).", "levels of the glass in our DFT code, once with HSE06 and twice with dielectric-dependent PBE0, 6 runs (114 atoms): 635 to 1,113 s each on 16 vCPUs (AMD EPYC, Intel Xeon).", "melt and quench of the film with PET-MAD, 16 runs (126 atoms): 1,435 to 2,856 s each on 4 vCPUs (AMD EPYC, Intel Xeon).", "relaxation of the sheet on the film with PET-MAD and D3, 16 runs (162 atoms): 470 to 765 s each on 4 vCPUs (AMD EPYC).", "r²SCAN+rVV10 relaxation of the stack in our DFT code, 16 runs (162 atoms): 79 to 251 s each on 16 vCPUs (AMD EPYC, Intel Xeon)."]}